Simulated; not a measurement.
{"property": "hyperfine couplings of a paramagnetic defect, as ESR and ENDOR would see them", "host": "orthorhombic Si₂N₂O", "formula": "Si2N2O", "defect": "a vacancy of N", "symbol": "v_N", "charge": -2, "spin_S": "1/2", "method": "Every coupling is calculated by DFT, and not measured, in the plane-wave PAW program VASP 6.6.1 (a patched build), with the tensors as in Szász, Hornos, Marsman and Gali (Phys. Rev. B 88, 075202). Each is under its method's name: the screened hybrid HSE06; DD-PBE0, an unscreened hybrid with a share of 1/ε∞ = 0.311 of exact exchange (with ε∞ from r²SCAN in our DFT code); the meta-GGA r²SCAN; or the GGA PBEsol. With less exact exchange a trapped carrier tends to spread further. The cell has 160 sites, on r²SCAN's lattice from our DFT code, with the Γ point alone, a cutoff of 400 eV and the PAW files N, O and Si_GW. The starting structure and the spin came from an earlier search over sites, shapes and spins, in r²SCAN and HSE06 in our DFT code. HSE06 relaxed it at that spin, aiming at forces under 0.05 eV/Å. Each method was then made self-consistent at that one structure and spin, from HSE06's orbitals. The contact term includes VASP's perturbative term for the core's polarisation at N and O, which VASP finds with a GGA's potential in every method. It leaves out the frozen core's polarisation at Si. The calculation is scalar-relativistic, with no spin–orbit coupling, and so has no g shift and no orbital term. It has no vibrations either. Nuclear spins, moments and abundances are from EasySpin's table, after Stone (IAEA INDC(NDS)-0658 and 0650).", "lab_check": "For nuclei other than transition-metal guests' own, the method passed its check against 73 measured couplings of 45 centres: HSE06's median error in a coupling's size was 7%, with 65 within 30%. DD-PBE0's was 7%, r²SCAN's 10% and PBEsol's 19%. HSE06's median error in 16 measured quadrupole couplings' sizes was 8%, and 58 of 71 centres had the point group of their source's model. Signs weren't checked, and many of the measured values were read from abstracts or from others' tables. Another 8 measured centres have no finished calculation.", "known_error": "In tests in HSE06 on a few centres, the largest coupling of the atom with the most spin changed by up to 7% in a cell twice as large (5 centres, in SiC, AlN, Si₃N₄ and HfO₂), by up to 3% with a higher cutoff and finer grids (9 centres), and by under 1% when relaxed further (10). In the first two of those tests, weaker couplings changed by up to 11% and 6%. All of those were at the Γ point. For five more centres in smaller cells of InGaZnO₄, In₂O₃ and ZnO, three of them at a mean-value point, the higher cutoff and finer grids changed none by over 4%. In narrower gaps the spin reaches further, and the errors are larger: for Se⁺ in Si, in PBEsol, 512 sites on a mesh changed the nearest Si's coupling by about 20%, and a weaker one by over a factor of two. Each PAW file was tested on a few small radicals or free ions, against all-electron X2C in PySCF in the same functional, with the coupling's operator by our own code. Each isotope below has VASP's error in a for the worst test with s-like spin, and for the worst with pure p or d spin, whose a comes from polarisation alone, where there was such a test. Those errors are percentages of the all-electron HSE06 value, and a positive one lies on the side away from zero. With p or d spin, much of r²SCAN's and PBEsol's difference from HSE06 in a is this error in the core's treatment, so b and the atoms' spins compare the functionals more fairly. The field gradients weren't tested in that way. Quadrupole couplings of B, Zn, Ga, Ge and In may be somewhat off. Searching 61 defects again, with three times the random moves, found a lower state at 7 of their 183 stable charges (4%).", "definitions": "Couplings are for H = S·A·I, with the state's whole spin S, and include the sign of the isotope's magnetic moment. The isotropic part a is the contact term. The axial part b is half of the dipolar principal value of largest size, so an axial tensor has a + 2b along its axis and a − b across it. At g = 2, 28.0 MHz splits a line by 1 mT. Vzz is the electric field gradient's principal value of largest size, and η is |Vxx − Vyy|/|Vzz|. In the methods other than HSE06, b and Vzz are from the principal values whose axes lie nearest to HSE06's. An atom's spin is the net spin, in electrons, of all the space that is nearer to it than to any other atom, so a vacancy's is shared among its neighbours. The parts by angular momentum are those within its PAW sphere, which misses much of a diffuse orbital and can take in some of a neighbour's. Places are in Å from the defect's middle. They and the axes are in the Cartesian frame of the primitive cell below. A small v is a vacancy.", "structure_in_HSE06": {"in_words": "A 3-fold site of N is empty. Of the host's other atoms, these have drawn together: Si–Si from 2.96 to 2.37 Å and Si–Si from 2.94 to 2.36 Å.", "atoms_as_element_x_y_z_spin": ["Si 0.19 0.02 1.18 0.28", "Si -0.80 1.26 -0.59 0.18", "Si 0.54 -1.53 -0.57 0.14"]}, "spin_on_all_atoms_by_element": {"HSE06": {"N": 0.21, "O": 0.11, "Si": 0.68}, "DD-PBE0": {"N": 0.21, "O": 0.11, "Si": 0.68}, "r²SCAN": {"N": 0.21, "O": 0.11, "Si": 0.68}, "PBEsol": {"N": 0.22, "O": 0.12, "Si": 0.67}}, "isotopes": {"²⁹Si": {"I": "1/2", "γ/2π_MHz/T": -8.465, "natural_abundance_percent": 4.6832, "tests_on_radicals": {"with s-like spin": {"all_electron_a_in_HSE06_MHz": -416, "VASP's_error_percent": {"HSE06": 1, "r²SCAN": -5, "PBEsol": 2}}, "with pure p spin": {"all_electron_a_in_HSE06_MHz": -145, "VASP's_error_percent": {"HSE06": 3, "r²SCAN": -15, "PBEsol": 8}}, "VASP's_error_in_b_in_HSE06_percent": -1}}, "¹⁴N": {"I": "1", "γ/2π_MHz/T": 3.078, "Q_barn": 0.02044, "natural_abundance_percent": 99.632, "tests_on_radicals": {"with s-like spin": {"all_electron_a_in_HSE06_MHz": 127, "VASP's_error_percent": {"HSE06": 2, "r²SCAN": 13, "PBEsol": 5}}, "with pure p spin": {"all_electron_a_in_HSE06_MHz": 26.2, "VASP's_error_percent": {"HSE06": 6, "r²SCAN": 67, "PBEsol": 22}}, "VASP's_error_in_b_in_HSE06_percent": 3}}, "¹⁷O": {"I": "5/2", "γ/2π_MHz/T": -5.774, "Q_barn": -0.0256, "natural_abundance_percent": 0.038, "tests_on_radicals": {"with s-like spin": {"all_electron_a_in_HSE06_MHz": -275, "VASP's_error_percent": {"HSE06": 3, "r²SCAN": 15, "PBEsol": 6}}, "with pure p spin": {"all_electron_a_in_HSE06_MHz": -58.8, "VASP's_error_percent": {"HSE06": 5, "r²SCAN": 69, "PBEsol": 19}}, "VASP's_error_in_b_in_HSE06_percent": 2}}}, "about_the_shells": "No symmetry was imposed on the runs. The approximate point group has those of the crystal's operations that keep the nearby atoms within 0.07 Å (0.2 Å in a flexible network, if its bonds match), and the main spins and their couplings within 15%, in HSE06 or on a mesh if one was run. Spins and tensors are averaged over it, since the supercell and its k-point often have less symmetry than the defect. Where they split like nuclei by more than that, the group found is too low. A shell is the nuclei of one element that lie about as far from the defect's middle and whose principal values match within about 5% of the largest, by symmetry or by chance. Its values are their mean, and its place, neighbours and axis are those of one of them. Only the defect's own atoms, those with the most spin and the most strongly coupled are given, and none that lies nearly as close to the defect's image in the next cell. The values are for one frozen structure, whose spin can be gathered on fewer atoms than ESR finds. A real centre that hops or tunnels between like distortions shows their average, and one on another of the host's sites may differ.", "approximate_point_group": "C1", "shells": [{"nucleus": "²⁹Si", "count": 1, "role": "the one with the most spin in HSE06", "place_Å": "0.19 0.02 1.18", "neighbours": "1 O at 1.72 Å, 2 N at 1.88 to 1.98 Å and 2 Si at 2.36 to 2.37 Å", "spin_on_each_atom": {"HSE06": 0.278, "DD-PBE0": 0.281, "r²SCAN": 0.278, "PBEsol": 0.262}, "spin_in_its_sphere_in_HSE06": {"s": 0.046, "p": 0.054, "d": 0.018}, "isotropic_a_MHz": {"HSE06": -432, "DD-PBE0": -435, "r²SCAN": -416, "PBEsol": -395}, "axial_b_MHz": {"HSE06": -23.6, "DD-PBE0": -24.0, "r²SCAN": -24.5, "PBEsol": -20.8}, "principal_values_in_HSE06_MHz": [-479, -410, -406], "axis_of_b_in_HSE06": "0.90 0.35 0.25"}, {"nucleus": "²⁹Si", "count": 1, "place_Å": "-0.80 1.26 -0.59", "from_the_nearest_atom_with_the_most_spin_Å": 2.37, "neighbours": "1 O at 1.69 Å, 2 N at 1.77 to 1.80 Å and 1 Si at 2.37 Å", "spin_on_each_atom": {"HSE06": 0.176, "DD-PBE0": 0.177, "r²SCAN": 0.173, "PBEsol": 0.167}, "spin_in_its_sphere_in_HSE06": {"s": 0.008, "p": 0.027, "d": 0.015}, "isotropic_a_MHz": {"HSE06": -72.0, "DD-PBE0": -71.5, "r²SCAN": -69.3, "PBEsol": -65.2}, "axial_b_MHz": {"HSE06": -13.4, "DD-PBE0": -13.6, "r²SCAN": -14.0, "PBEsol": -12.0}, "principal_values_in_HSE06_MHz": [-98.9, -61.7, -55.5], "axis_of_b_in_HSE06": "0.93 -0.31 -0.21"}, {"nucleus": "²⁹Si", "count": 1, "place_Å": "0.34 -1.48 4.05", "from_the_nearest_atom_with_the_most_spin_Å": 3.24, "neighbours": "1 O at 1.64 Å and 3 N at 1.68 to 1.75 Å", "spin_on_each_atom": {"HSE06": 0.018, "DD-PBE0": 0.017, "r²SCAN": 0.018, "PBEsol": 0.019}, "spin_in_its_sphere_in_HSE06": {"s": 0.006, "p": 0.007, "d": 0.002}, "isotropic_a_MHz": {"HSE06": -61.0, "DD-PBE0": -59.2, "r²SCAN": -64.0, "PBEsol": -65.6}, "axial_b_MHz": {"HSE06": -2.93, "DD-PBE0": -2.91, "r²SCAN": -3.08, "PBEsol": -2.96}, "principal_values_in_HSE06_MHz": [-66.8, -58.1, -58.0], "axis_of_b_in_HSE06": "0.17 0.37 0.91"}, {"nucleus": "²⁹Si", "count": 1, "place_Å": "0.54 -1.53 -0.57", "from_the_nearest_atom_with_the_most_spin_Å": 2.36, "neighbours": "1 O at 1.68 Å, 2 N at 1.78 to 1.82 Å and 1 Si at 2.36 Å", "spin_on_each_atom": {"HSE06": 0.138, "DD-PBE0": 0.138, "r²SCAN": 0.136, "PBEsol": 0.133}, "spin_in_its_sphere_in_HSE06": {"s": 0.004, "p": 0.016, "d": 0.014}, "isotropic_a_MHz": {"HSE06": -31.0, "DD-PBE0": -30.5, "r²SCAN": -32.4, "PBEsol": -27.6}, "axial_b_MHz": {"HSE06": -9.22, "DD-PBE0": -9.27, "r²SCAN": -9.86, "PBEsol": -8.17}, "principal_values_in_HSE06_MHz": [-49.4, -24.3, -19.3], "axis_of_b_in_HSE06": "0.45 0.86 -0.25"}, {"nucleus": "²⁹Si", "count": 1, "place_Å": "-0.90 -2.59 -3.10", "from_the_nearest_atom_with_the_most_spin_Å": 5.13, "neighbours": "1 O at 1.63 Å and 3 N at 1.72 to 1.74 Å", "spin_on_each_atom": {"HSE06": 0.011, "DD-PBE0": 0.01, "r²SCAN": 0.011, "PBEsol": 0.012}, "spin_in_its_sphere_in_HSE06": {"s": 0.004, "p": 0.005}, "isotropic_a_MHz": {"HSE06": -42.0, "DD-PBE0": -39.9, "r²SCAN": -43.8, "PBEsol": -49.3}, "axial_b_MHz": {"HSE06": -1.72, "DD-PBE0": -1.7, "r²SCAN": -1.76, "PBEsol": -1.72}, "principal_values_in_HSE06_MHz": [-45.5, -40.3, -40.3], "axis_of_b_in_HSE06": "0.54 0.80 0.26"}, {"nucleus": "¹⁴N", "count": 1, "place_Å": "-0.07 -1.36 2.42", "from_the_nearest_atom_with_the_most_spin_Å": 1.88, "neighbours": "3 Si at 1.68 to 1.88 Å", "spin_on_each_atom": {"HSE06": 0.05, "DD-PBE0": 0.05, "r²SCAN": 0.05, "PBEsol": 0.05}, "spin_in_its_sphere_in_HSE06": {"s": 0.012, "p": 0.02}, "isotropic_a_MHz": {"HSE06": 39.7, "DD-PBE0": 39.7, "r²SCAN": 40.9, "PBEsol": 37.9}, "core's_part_of_a_in_HSE06_MHz": -0.75, "axial_b_MHz": {"HSE06": 1.72, "DD-PBE0": 1.74, "r²SCAN": 1.78, "PBEsol": 1.65}, "principal_values_in_HSE06_MHz": [43.1, 38.2, 37.7], "axis_of_b_in_HSE06": "0.22 -0.57 0.79", "quadrupole_coupling_eQVzz/h_MHz": {"HSE06": -1.93, "DD-PBE0": -1.95, "r²SCAN": -1.83, "PBEsol": -1.81}, "η_in_HSE06": 0.4}, {"nucleus": "¹⁴N", "count": 1, "place_Å": "-0.54 1.42 -2.37", "from_the_nearest_atom_with_the_most_spin_Å": 3.88, "neighbours": "3 Si at 1.70 to 1.80 Å", "spin_on_each_atom": {"HSE06": 0.046, "DD-PBE0": 0.047, "r²SCAN": 0.047, "PBEsol": 0.046}, "spin_in_its_sphere_in_HSE06": {"s": 0.009, "p": 0.018}, "isotropic_a_MHz": {"HSE06": 27.3, "DD-PBE0": 27.2, "r²SCAN": 28.3, "PBEsol": 27.4}, "core's_part_of_a_in_HSE06_MHz": -0.91, "axial_b_MHz": {"HSE06": 1.53, "DD-PBE0": 1.56, "r²SCAN": 1.59, "PBEsol": 1.44}, "principal_values_in_HSE06_MHz": [30.4, 25.9, 25.7], "axis_of_b_in_HSE06": "0.51 -0.21 0.84", "quadrupole_coupling_eQVzz/h_MHz": {"HSE06": -2.19, "DD-PBE0": -2.21, "r²SCAN": -2.1, "PBEsol": -2.06}, "η_in_HSE06": 0.08}, {"nucleus": "¹⁷O", "count": 1, "place_Å": "2.08 -2.18 -0.67", "from_the_nearest_atom_with_the_most_spin_Å": 3.44, "neighbours": "2 Si at 1.61 to 1.68 Å", "spin_on_each_atom": {"HSE06": 0.018, "DD-PBE0": 0.018, "r²SCAN": 0.018, "PBEsol": 0.019}, "spin_in_its_sphere_in_HSE06": {"s": 0.001, "p": 0.01}, "isotropic_a_MHz": {"HSE06": -9.45, "DD-PBE0": -9.58, "r²SCAN": -9.62, "PBEsol": -8.69}, "core's_part_of_a_in_HSE06_MHz": 1.81, "axial_b_MHz": {"HSE06": -2.77, "DD-PBE0": -2.79, "r²SCAN": -3.02, "PBEsol": -2.68}, "principal_values_in_HSE06_MHz": [-15.0, -7.01, -6.36], "axis_of_b_in_HSE06": "-0.34 0.94 -0.06", "quadrupole_coupling_eQVzz/h_MHz": {"HSE06": -4.5, "DD-PBE0": -4.54, "r²SCAN": -4.24, "PBEsol": -4.22}, "η_in_HSE06": 0.39}], "agreement_between_methods": {"about": "Each is against HSE06. The overlap is 1 − Σ|s − s′|/Σ(|s| + |s′|) over all atoms, and is 1 where their spins are the same. The counts and the mean are over the shells above that have a principal value of 5 MHz or more in HSE06, and the mean is of the changes' sizes, in the principal value whose axis lies nearest to that of HSE06's largest.", "DD-PBE0": {"overlap_of_the_atoms'_spins": 0.99, "shells_with_the_same_sign_of_a": "8 of 8", "same_strongest_shell": true, "mean_change_in_the_largest_principal_value_percent": 1}, "r²SCAN": {"overlap_of_the_atoms'_spins": 0.99, "shells_with_the_same_sign_of_a": "8 of 8", "same_strongest_shell": true, "mean_change_in_the_largest_principal_value_percent": 4}, "PBEsol": {"overlap_of_the_atoms'_spins": 0.97, "shells_with_the_same_sign_of_a": "8 of 8", "same_strongest_shell": true, "mean_change_in_the_largest_principal_value_percent": 8}}, "host_crystal": {"space_group": "Cmc2_1", "primitive_cell_Å": ["0.0000 0.0000 4.8559", "4.4423 2.7505 0.0000", "-4.4423 2.7505 0.0000"], "supercell_matrix": [[-2, 2, 1], [-2, -2, -1], [0, -2, 1]], "nearest_image_Å": 13.5}, "run_times": ["a rough start in PBEsol or PBEsol+U, an HSE06 relaxation, and the couplings in HSE06 and then in the three other methods, in VASP (159 atoms): 4,176 s on 16 vCPUs (AMD EPYC)."]}